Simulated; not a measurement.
{"formula": "MgZnTe2", "space_group": "P-4m2", "property": "point defect", "of": {"defect": "Li on Zn's site"}, "method": {"name": "r²SCAN+rVV10 supercell at one k-point, searched from several starting structures in PBEsol, corrected for its size, and set against HSE06's band edges", "program": "VASP 6.6.1, with our DFT code for the band edges and the permittivity, and pydefect 0.10.1 for the correction", "known_error": "Twenty-four acceptors' levels were 0.26 eV from measured ones on average, and mostly too deep, and localised holes were up to 0.8 eV too deep; formation energies were 0.5 eV off for Schottky and Frenkel pairs, nearly all in halides, and a like calculation of neutral oxygen vacancies was 0.8 eV off."}, "notes": ["Charges from +1 to −1 were calculated, in a supercell of 48 atoms whose images lie 11.7 Å apart. There, at one mean-value k-point, away from Γ, VASP relaxed nine defect structures with PBEsol, and then, with r²SCAN+rVV10, the best at each charge that the defect held. A relaxation stops, often at its first step in the second functional, once it is predicted to gain under 4 meV more in the first or 8 meV in the second, and that gain is counted. One that runs out of steps may have up to 50 meV left. The size correction (after Kumagai and Oba) uses a static permittivity of 8.6 to 8.8 by axis.", "The remaining notes are on the crystal's structure and ground state.", "The gap in r²SCAN+rVV10 is typically 20 to 30% too narrow, by our tests.", "With spin–orbit coupling a gap in r²SCAN+rVV10 is usually too narrow, so it needn't be nearer the real one than the gap without."], "caution": "Some of these results are doubtful; see the notes after them.", "values": {"host_band_gap_eV": 2.54, "stable_charges": [0, -1], "further_charges_may_be_stable": true, "transition_levels": [{"charges": "0/-1", "above_valence_band_eV": 0.26, "below_conduction_band_eV": 2.29}], "formation_energy_with_fermi_level_at_valence_band_top_eV": {"0": 1.04, "-1": 1.29}, "formation_energy_with_fermi_level_in_mid_gap_eV": 0.02, "growth_for_these_energies": {"favours_the_defect": "most", "chemical_potentials_from_elements_at_0_K_eV": {"Li": -1.72, "Zn": -0.98}, "in_equilibrium_with": ["the phases into which the crystal would decompose, in its place", "solid MgTe from the Materials Project", "solid ZnTe from the Materials Project", "solid Li₂Te from the Materials Project", "solid MgTe₂ from the Materials Project"]}, "unpaired_electrons": {"0": 1, "-1": 0}}, "structure": {"cell": {"a": 4.409, "c": 6.319}, "sites": [["Mg", "1a", 0, 0, 0], ["Zn", "1c", 0.5, 0.5, 0.5], ["Te", "2g", 0, 0.5, 0.2651]], "relaxed_in": "r²SCAN+rVV10", "starting_structure": "a calculated one, made by putting other elements into a structure from the Materials Project or the Crystallography Open Database and relaxing it with the learned potential PET-OMat"}, "ground_state": {"method": "r²SCAN+rVV10", "program": "our DFT code", "energy_above_hull_meV_per_atom": 21, "magnetic_order": "none"}, "notes_on_the_results": {"notes": ["Aligned by the mean electrostatic potential, HSE06's valence-band top lies 0.27 eV below r²SCAN+rVV10's, and its conduction-band bottom 0.17 eV above r²SCAN+rVV10's, whose gap is 2.11 eV with the supercell's settings. These values leave out spin–orbit coupling, which narrows the ground state's gap by 0.26 eV. Unless it is said below, a deep level stays put while those edges move, so its depth changes by that edge's shift.", "At the level (0/−1) the hole is localised on a single Te (one with 1 Li, 2 Mg and 1 Zn neighbours), though it is at the point of spreading. Its energy is taken from the orbital that it empties, in the distorted cell with that orbital filled, since r²SCAN would spread it out, and moves with the valence-band top from r²SCAN to HSE06. In our tests holes that spread this far over their neighbours came out 0.2 to 0.3 eV too deep in a cell of the usual size. So this acceptor may really be shallow. It isn't known whether the defect can turn positive, since no starting structure put a second hole into the first one's distortion.", "At a charge of −1, it has 4 Te at 2.70 to 2.72 Å, where Zn had 4 Te at 2.66 Å. At a charge of 0 the defect has the localised hole. 28% of its orbital is on one Te, with 33% in all on three more Te, up to 4.4 Å away. The first Te's bond to Zn, of 2.61 Å, hardly changes, its 2 bonds to Mg, of 2.72 Å, lengthen by between 0.10 and 0.24 Å, and its bond to Li, of 2.72 Å, lengthens by 0.07 Å. The Te moves 0.20 Å relative to those neighbours.", "These energies put the crystal 21 meV per atom above its competing phases of other formulas, which is within the functional's error, so it is taken as level with them, which narrows the chemical potentials' range or fixes them.", "The following capture's numbers are only for information, and aren't settled, since the carrier is loosely trapped, and in GaN such a one's emission came out 0.8 eV too low. At a charge of 0 the defect can capture an electron from the conduction-band bottom, which frees 2.29 eV. The atoms then move, by 3.2 amu^½ Å in mass-weighted distance, and give 0.38 eV to phonons, so the emission peaks at 1.90 eV. Of that relaxation, 0.08 eV is the correction for the cell's size, mostly for the ions' polarisation beyond it. The motion and its forces are only those within the cell. By the forces that set off that motion, the phonons' mean energy is 26 meV, and so the Huang–Rhys factor is 15. That makes the band 0.24 eV wide at half its height in the cold, and 0.34 eV at 300 K. The two states' parabolas cross 2.4 eV up, which is the classical barrier to capture without light. Any error in HSE06's gap passes into these energies.", "With the Fermi level less than 1.25 eV below the conduction-band bottom its energy is below zero, so it would form until it had pushed the Fermi level back.", "Only the nearest neighbours are listed, so longer bonds may be left out. HSE06 often makes so wide a gap too narrow, by a few tenths of an eV or, in the widest, by over 2 eV, so levels may lie further from one edge or both than is given, and one just inside the true gap may be missed. The edges' error also passes into the formation energies of charged states, and of those with a shallow or localised carrier.", "The remaining notes are on the crystal's structure and ground state.", "Another structure of this formula, one from Alexandria in space group I-42d, lies 6 meV per atom below the crystal."]}, "run_times": {"this_property": ["Our DFT code, r²SCAN single point, 2 runs (4 atoms): 5 s (72 k-points) and 7 s (294 k-points) on 4 vCPUs (AMD EPYC).", "Our DFT code, r²SCAN single point with band energies, 2 runs (4 atoms, 72 k-points): 5 s (bands at 10 k-points) and 9 s (bands at 63 k-points) on 4 vCPUs (AMD EPYC).", "Our DFT code, HSE06 single point with band energies (4 atoms, 72 k-points, bands at 2 k-points): 29 s on 16 vCPUs (AMD EPYC).", "Our DFT code, r²SCAN single point with band energies (4 atoms, 245 k-points, bands at 4 k-points): 4 s on 4 vCPUs (Intel Xeon 6975P-C).", "Our DFT code, r²SCAN DFPT Γ-point phonons, permittivity and Born charges with their ground state (4 atoms, 108 k-points, 256-point k-mesh for the density and further k-points of its own for the field's response): 42 s on 4 vCPUs (Intel Xeon 6975P-C).", "pydefect, finite-size charge corrections, 14 runs: 2 to 4 s each on 4 vCPUs, summing to 39 s.", "Its runs, timed or not, include those on the perfect crystal, and any on an element, but not those behind its hull of competing phases."]}}